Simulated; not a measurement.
{"formula": "Sc(H2PO4)3", "space_group": "R3c", "property": "refractive index and optical absorption", "method": {"name": "r²SCAN by independent particles, moved to HSE06's gap, without excitons, local fields, phonons or spin–orbit coupling", "program": "dft", "known_error": "In our tests on 54 crystals with direct gaps over 1.2 eV, it missed the refractive index measured below the gap by 3% on average, while Abbe numbers were about a quarter too high, and absorption near the edge was often only half the measured."}, "notes": ["The onsets share the error of HSE06's gap. In our tests on 19 crystals other than halides to which it gave over 6 eV, HSE06 missed the measured gap, mostly an edge of absorption, by 0.65 eV on average, and was usually too narrow.", "The remaining notes are on the crystal's structure and ground state.", "The gap in r²SCAN is typically 20 to 30% too narrow, by our tests."], "structure": {"cell": {"a": 8.3, "c": 26.02}, "sites": [["Sc", "6a", 0, 0, -0.0006], ["H", "18b", -0.0162, 0.4967, 0.019], ["H", "18b", 0.0526, 0.2615, 0.7622], ["P", "18b", 0.0105, 0.3314, 0.5836], ["O", "18b", 0.0327, 0.5022, 0.9498], ["O", "18b", 0.0541, 0.2285, 0.544], ["O", "18b", 0.1604, 0.4371, 0.622], ["O", "18b", 0.1798, 0.3813, 0.8889]], "relaxed_in": "r²SCAN", "starting_structure": "a calculated one from the Materials Project"}, "values": {"refractive_index_at_long_wavelengths": 1.51, "electronic_permittivity": 2.29, "refractive_index_at_589_nm": 1.53, "refractive_index_at_589_nm_by_polarisation": {"across c": 1.51, "along c": 1.55}, "birefringence_at_long_wavelengths": 0.031, "birefringence_at_589_nm": 0.031, "abbe_number": 69, "onset_of_direct_absorption_at_1_per_μm_eV": 7.46, "onset_above_band_gap_eV": 0.11, "onset_of_direct_absorption_at_10_per_μm_eV": 7.54, "direct_absorption_at_589_nm_per_μm": 0, "efficiency_of_an_ideal_solar_cell_0.5_μm_thick_by_direct_absorption_percent": 0.0}, "ground_state": {"method": "r²SCAN", "program": "dft", "energy_above_hull_meV_per_atom": 0, "magnetic_order": "none"}, "notes_on_the_results": {"notes": ["Every transition is moved up by 1.20 eV, which makes the least direct gap 7.35 eV, as in HSE06. That is also its band gap.", "The transition across r²SCAN's least direct gap, at Γ, is forbidden or nearly so: its Kane energy 2|p|²/m is under 0.01 eV. The first transition at that point whose mean Kane energy is 1 eV or more lies 0.29 eV higher.", "The polarisations' onsets lie close together: their spread, from where one reaches 1 per μm to where all do, is 0.02 eV.", "Up to 14 eV, the mean ε₂, smoothed, has peaks of 1.8 at 7.7 eV, 1.5 at 8.3 eV, 1.1 at 9.2 eV and 2.5 at 13.0 eV."]}, "run_times": {"this_property": ["HSE06 single point with band energies (44 atoms, 16 k-points, bands at 2 k-points): 51 s on 16 vCPUs (AMD EPYC).", "r²SCAN single point with independent-particle optics, 2 runs (44 atoms, 50 k-points): 20 s (1 k-point for the optics, 93 empty bands) and 4.1 min (135 empty bands) on 16 vCPUs (AMD EPYC).", "Together these used 85 vCPU-minutes."]}}